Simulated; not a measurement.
{"formula": "C18H16ClN3O2", "space_group": "P-1", "property": "band gap", "method": {"name": "HSE06, without phonons or spin–orbit coupling, but for the values that name the coupling", "program": "dft", "known_error": ""}, "notes": ["HSE06's band edges were sought on its k-mesh, at points where the ground state's bands lie at or near their edges, and where its own levels pointed to a narrower gap. So a place that symmetry doesn't fix is usually taken from those bands, and is only rough.", "Coordinates of k are in the reciprocal axes of the conventional cell."], "structure": {"cell": {"a": 7.624, "b": 9.866, "c": 10.851, "alpha": 78.77, "beta": 90.04, "gamma": 78.14}, "sites": [["C", "2i", 0.0095, 0.1872, 0.3752], ["C", "2i", 0.0141, 0.7692, 0.8513], ["C", "2i", 0.0647, 0.729, 0.7387], ["C", "2i", 0.1137, 0.1066, 0.1483], ["C", "2i", 0.1333, 0.062, 0.3757], ["C", "2i", 0.1764, 0.0664, 0.031], ["C", "2i", 0.1854, 0.0223, 0.2632], ["C", "2i", 0.1898, 0.1594, 0.7021], ["C", "2i", 0.2669, 0.4662, 0.0803], ["C", "2i", 0.2924, 0.9418, 0.0139], ["C", "2i", 0.3122, 0.959, 0.8856], ["C", "2i", 0.3459, 0.2279, 0.6635], ["C", "2i", 0.3777, 0.3518, 0.1786], ["C", "2i", 0.3785, 0.6403, 0.3959], ["C", "2i", 0.4035, 0.3124, 0.7373], ["C", "2i", 0.417, 0.8646, 0.8116], ["C", "2i", 0.4235, 0.7208, 0.4779], ["C", "2i", 0.4359, 0.2114, 0.5541], ["H", "2i", 0.029, 0.7804, 0.5371], ["H", "2i", 0.0718, 0.7049, 0.9401], ["H", "2i", 0.0651, 0.2386, 0.6943], ["H", "2i", 0.162, 0.6314, 0.7396], ["H", "2i", 0.1915, -0.0047, 0.4638], ["H", "2i", 0.1771, 0.0834, 0.6442], ["H", "2i", 0.1766, 0.5393, 0.1273], ["H", "2i", 0.1863, 0.4217, 0.0217], ["H", "2i", 0.2853, 0.9264, 0.2645], ["H", "2i", 0.2951, 0.2944, 0.2422], ["H", "2i", 0.3388, 0.3276, 0.8243], ["H", "2i", 0.3521, 0.8496, 0.0829], ["H", "2i", 0.351, 0.5265, 0.0205], ["H", "2i", 0.3526, 0.7316, 0.5629], ["H", "2i", 0.3982, 0.1464, 0.493], ["H", "2i", 0.4642, 0.3947, 0.2341], ["O", "2i", 0.4204, 0.889, 0.6973], ["O", "2i", 0.4903, 0.2521, 0.114], ["N", "2i", 0.127, 0.1543, 0.9196], ["N", "2i", 0.2087, 0.0874, 0.8331], ["N", "2i", 0.4596, 0.623, 0.2913], ["Cl", "2i", 0.2006, 0.5532, 0.4308]], "relaxed_in": "r²SCAN+rVV10", "starting_structure": "a measured one from the Crystallography Open Database"}, "values": {"band_gap_eV": 3.87, "gap_type": "indirect", "valence_top_at": "zone-boundary point k = (0.5, 0.5, 0)", "conduction_bottom_at": "near k = (0.23, 0.46, 0.58)", "least_direct_gap_eV": 3.93, "least_direct_gap_at": "near k = (0.32, 0.48, −0.21)", "band_gap_with_spin_orbit_eV": 3.87}, "ground_state": {"method": "r²SCAN+rVV10", "program": "dft", "energy_above_hull_meV_per_atom": 250, "band_gap_eV": 3.11, "magnetic_order": "none"}, "notes_on_the_results": {"notes": ["Spin–orbit coupling doesn't change the gap in r²SCAN on this structure, and so is taken not to change HSE06's.", "The remaining notes are on the crystal's structure and ground state.", "Its volume ends 7% smaller than in the measured structure from which it began. The calculation leaves out thermal and zero-point expansion."]}, "run_times": {"this_property": ["HSE06 single point with band energies (80 atoms, 8 k-points, bands at 7 k-points): 70 s on 32 vCPUs (Intel Xeon).", "r²SCAN single point, 2 runs (80 atoms): 14 s (12 k-points) and 33 s (60 k-points) on 16 vCPUs (Intel Xeon).", "r²SCAN single point with band energies, 3 runs (80 atoms, 12 k-points): from 42 s (bands at 30 k-points) to 44 s (bands at 52 k-points) on 16 vCPUs (Intel Xeon), summing to 2.2 min.", "r²SCAN+SOC single point with band energies (80 atoms, 12 k-points, with a search for the band edges over many further k-points): 67 s on 16 vCPUs (Intel Xeon).", "Together these used 1.7 vCPU-hours.", "Of these, the runs added for a study of the band edges with spin–orbit coupling (methods run: r²SCAN, r²SCAN+SOC) used 65 vCPU-minutes.", "A calculation may also rest on runs that weren't added for it."]}}